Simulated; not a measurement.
{"material": "amorphous SiO₂/largely crystalline HfO₂ with an oxide layer of 75% Li and 25% Ca", "family": "dipole layers between amorphous silica and largely crystalline hafnia", "design": {"dopant": "Li", "codopant": "Ca", "share": 25}, "added_cations_1e14_per_cm2": {"Ca": 1.81, "Li": 5.44}, "method": "Learned potentials made this structure. NEP89 quenched the two films, and PET-MAD relaxed them, and then, with every mass set to 25 u, melted the middle of the stack at 5000 K, held it at 3200 K for 4.5 ps, cooled it to 1400 K in 9 ps and then to 100 K, and relaxed it. r²SCAN at 500 eV (PAW, Γ point, dipole correction) then relaxed it for up to 12 steps, towards 0.12 eV/Å. Atoms tagged 0 stayed where the potentials put them, and those tagged 2 moved as one body. The undoped stacks' and crystalline oxides' values were calculated beforehand in the DFT code, with the same PAW files. A threshold shift is the vacuum step of a blank, which is the same stack with a layer of HfO₂, less this stack's.", "check_against_measurements": "This method missed its check: for six elements, differences between mean shifts were 0.32 V off, where 0.25 was allowed and predicting no change gives 0.44. That supports a large change's direction, and not its size. The other quantities are unchecked. No measured shift was compared for Ca. No measured shift was compared for Li.", "limits": "There is no silicon channel, gate metal or fixed charge, and the layer was put at the interface by hand. The potentials have no explicit long-range electrostatics. PET-MAD's energies favour large dipoles more than r²SCAN's do, so it probably exaggerates differences between layers. The slab's free faces can set its gap. The melt's height is fixed by an assumed volume for each oxide, which the added thickness mostly repeats.", "note": "This is one small glass. Its step scatters from glass to glass by 0.6 to 1.2 V, depending on the layer, so only the mean of many is a prediction. A state's shares are as the DFT code divides it among the atoms, and another division would give other shares.", "zero_of_the_shifts": "The blank only adds HfO₂ to HfO₂, which should shift nothing, yet its vacuum step lies 0.26 ± 0.05 V from that of the stack with no layer, for an unknown cause. So the zero of these shifts is unsure by about that much, and those from the blank were mostly more negative than the measured ones.", "threshold_shift_of_all_cells_V": {"mean": -0.872, "standard_error": 0.086, "cells": 127, "mean_from_the_stack_with_no_layer": -0.613}, "r2SCAN": {"vacuum_step_hafnia_less_silica_eV": -0.169, "slab_gap_eV": 4.235, "highest_filled_state_shares": {"O": 0.95, "Si": 0.0, "Hf": 0.05, "Ca": 0.0, "Li": 0.0}, "lowest_empty_state_shares": {"O": 0.54, "Si": 0.05, "Hf": 0.34, "Ca": 0.03, "Li": 0.04}, "threshold_shift_V": -1.758, "largest_force_left_eV_per_angstrom": 0.105, "dopants": {"Ca": {"effective_coordination_number": 4.73, "oxygen_bond_angstrom": 2.353, "share_of_its_oxygens_on_Si": 0.82, "share_of_its_oxygens_on_Hf": 0.45}, "Li": {"effective_coordination_number": 3.28, "oxygen_bond_angstrom": 2.029, "share_of_its_oxygens_on_Si": 0.63, "share_of_its_oxygens_on_Hf": 0.58}}, "Si_O_Si_bridges": 40, "oxygens_on_one_Si": 16, "O_O_bonds": 0}, "structure_from_the_learned_potentials": {"cell_angstrom": [10.5, 10.5, 28.0], "elements": "O O O O Si O O Si Si Si O O Si O O O O Si Si O O O O O Si Si O Si O O O O O Si Si Si O Si Si Si Si O O O O O O Si O O O O O O O O O O Si Si Si O O Si O O Si O O O Si O O O O O Hf O O Hf O O O O Hf O O O O O O O Hf O Hf O Hf O O Hf O O Hf Hf Hf Hf O Hf Hf O O Hf O O Hf O O O O O O Hf Hf O Hf O O O O O Hf Hf Hf O O Hf O Hf O O Hf O O O Ca Li Li Li O O O Li O Li Li O Ca", "tags": "1011010000011000100100010110010101111111100011011001010111101110100100012111122221221221111122111222111211122112121221212111211212122222122112221111111111111", "positions_angstrom": [[0.954, 8.112, 10.026], [8.428, 9.501, 7.531], [1.2, 2.572, 9.662], [4.688, 5.187, 10.247], [6.46, 1.243, 6.054], [5.836, 4.872, 12.632], [7.334, 5.438, 5.772], [0.918, 10.482, 6.569], [5.293, 10.36, 8.299], [8.407, 6.592, 6.23], [3.147, 2.494, 6.138], [1.088, 5.705, 10.904], [7.408, 5.149, 12.39], [2.041, 4.934, 6.108], [6.105, 4.55, 8.021], [6.341, 0.931, 7.647], [5.247, 0.121, 9.886], [0.314, 2.493, 8.381], [7.405, 8.448, 8.226], [1.884, 10.428, 10.376], [0.814, 1.424, 7.291], [8.409, 8.034, 5.399], [5.873, 8.886, 7.838], [5.396, 2.741, 9.726], [0.693, 5.272, 6.975], [5.386, 1.512, 16.413], [5.515, 1.61, 14.724], [3.574, 0.929, 6.183], [9.287, 2.164, 8.774], [2.506, 1.795, 12.309], [3.861, 0.274, 7.658], [2.977, 9.24, 16.744], [2.281, 0.068, 5.671], [0.842, 9.62, 9.444], [8.51, 7.364, 10.744], [4.593, 5.576, 11.833], [7.967, 1.542, 13.516], [0.609, 6.551, 9.678], [9.104, 1.194, 10.065], [6.378, 1.068, 13.441], [2.545, 5.381, 13.932], [7.872, 6.982, 7.722], [10.147, 10.115, 5.62], [5.003, 0.852, 5.385], [3.731, 9.985, 12.161], [9.453, 6.548, 9.658], [0.218, 3.897, 7.64], [5.948, 1.447, 10.529], [9.252, 7.968, 12.006], [9.927, 5.966, 6.204], [1.153, 6.205, 8.203], [8.093, 3.73, 11.981], [7.592, 0.254, 5.394], [4.698, 7.166, 11.961], [3.555, 4.084, 8.148], [7.522, 1.107, 10.346], [7.48, 6.105, 11.059], [5.698, 1.725, 12.107], [2.307, 0.251, 11.96], [6.264, 4.364, 6.39], [8.958, 2.589, 12.733], [9.865, 10.282, 9.803], [8.212, 5.81, 13.589], [4.898, 4.13, 9.062], [9.677, 1.71, 11.539], [6.743, 2.852, 5.94], [3.355, 4.049, 6.523], [1.207, 10.102, 13.034], [0.94, 9.397, 7.773], [4.732, 4.597, 5.834], [8.635, 9.6, 5.922], [7.598, 8.387, 9.835], [4.573, 9.493, 20.8], [5.793, 8.127, 15.0], [10.464, 8.419, 14.624], [8.599, 4.437, 18.824], [0.392, 3.219, 15.626], [7.342, 0.747, 22.56], [2.044, 9.491, 20.594], [0.802, 2.494, 22.182], [7.341, 7.749, 22.571], [3.904, 2.125, 16.757], [7.341, 4.242, 22.566], [4.898, 4.247, 22.608], [4.768, 8.713, 13.182], [4.898, 7.741, 22.611], [4.577, 2.496, 20.795], [0.569, 6.523, 18.022], [0.69, 1.009, 15.535], [1.551, 3.584, 17.216], [3.29, 4.156, 19.03], [2.252, 3.926, 14.647], [6.047, 2.494, 22.189], [9.82, 9.493, 20.803], [7.941, 2.616, 18.329], [1.091, 6.102, 13.725], [9.858, 0.454, 17.155], [4.9, 0.746, 22.611], [7.293, 6.002, 20.611], [6.045, 9.493, 22.192], [9.345, 2.473, 16.84], [3.021, 7.778, 18.985], [1.481, 9.602, 15.132], [0.796, 5.994, 22.185], [2.582, 2.33, 18.389], [2.01, 9.593, 18.471], [10.009, 5.056, 15.926], [3.458, 7.744, 21.08], [6.041, 5.995, 22.192], [10.122, 3.158, 13.655], [1.046, 0.969, 18.383], [8.706, 7.745, 21.093], [6.417, 2.564, 17.131], [7.291, 9.495, 20.607], [9.201, 6.177, 17.848], [4.576, 5.996, 20.792], [10.154, 4.248, 22.613], [8.424, 7.156, 16.177], [2.095, 7.747, 22.558], [8.658, 0.834, 18.833], [9.822, 5.997, 20.799], [2.333, 5.912, 18.515], [7.05, 8.752, 16.418], [0.512, 9.292, 17.113], [3.462, 4.245, 21.077], [5.785, 0.012, 16.864], [3.493, 0.516, 18.958], [2.048, 2.496, 20.594], [8.405, 7.595, 18.892], [2.095, 4.241, 22.551], [4.122, 7.639, 16.143], [3.463, 0.744, 21.077], [8.709, 4.246, 21.092], [10.155, 0.745, 22.611], [9.824, 2.498, 20.799], [0.8, 9.491, 22.184], [8.456, 10.112, 16.007], [8.712, 0.745, 21.089], [2.095, 0.742, 22.548], [3.541, 5.952, 16.998], [9.734, 6.526, 14.622], [2.045, 6.0, 20.598], [10.152, 7.742, 22.615], [7.297, 2.5, 20.605], [9.344, 9.87, 13.217], [6.516, 7.105, 19.139], [5.094, 9.783, 18.55], [3.375, 4.131, 16.281], [3.224, 4.912, 12.457], [6.447, 9.975, 13.257], [5.64, 7.957, 17.625], [0.923, 7.263, 12.109], [3.711, 6.262, 14.566], [3.442, 2.516, 13.694], [7.835, 5.432, 9.09], [3.218, 8.746, 14.438], [1.351, 3.539, 11.547]]}, "structure_after_r2SCAN": {"cell_angstrom": [10.5, 10.5, 28.0], "elements": "O O O O Si O O Si Si Si O O Si O O O O Si Si O O O O O Si Si O Si O O O O O Si Si Si O Si Si Si Si O O O O O O Si O O O O O O O O O O Si Si Si O O Si O O Si O O O Si O O O O O Hf O O Hf O O O O Hf O O O O O O O Hf O Hf O Hf O O Hf O O Hf Hf Hf Hf O Hf Hf O O Hf O O Hf O O O O O O Hf Hf O Hf O O O O O Hf Hf Hf O O Hf O Hf O O Hf O O O Ca Li Li Li O O O Li O Li Li O Ca", "tags": "1011010000011000100100010110010101111111100011011001010111101110100100012111122221221221111122111222111211122112121221212111211212122222122112221111111111111", "positions_angstrom": [[0.936, 8.083, 10.028], [8.428, 9.501, 7.531], [1.213, 2.56, 9.648], [4.703, 5.203, 10.211], [6.46, 1.243, 6.054], [5.854, 4.769, 12.573], [7.334, 5.438, 5.772], [0.918, 10.482, 6.569], [5.293, 10.36, 8.299], [8.407, 6.592, 6.23], [3.147, 2.494, 6.138], [1.073, 5.661, 10.901], [7.42, 5.043, 12.307], [2.041, 4.934, 6.108], [6.105, 4.55, 8.021], [6.341, 0.931, 7.647], [5.233, 0.116, 9.88], [0.314, 2.493, 8.381], [7.405, 8.448, 8.226], [1.894, 10.386, 10.334], [0.814, 1.424, 7.291], [8.409, 8.034, 5.399], [5.873, 8.886, 7.838], [5.391, 2.741, 9.73], [0.693, 5.272, 6.975], [5.415, 1.236, 16.331], [5.527, 1.43, 14.658], [3.574, 0.929, 6.183], [9.287, 2.164, 8.774], [2.469, 1.68, 12.303], [3.861, 0.274, 7.658], [3.021, 8.9, 16.636], [2.281, 0.068, 5.671], [0.833, 9.583, 9.434], [8.494, 7.314, 10.723], [4.6, 5.488, 11.811], [7.983, 1.495, 13.492], [0.602, 6.524, 9.685], [9.1, 1.146, 10.028], [6.422, 0.968, 13.379], [2.593, 5.135, 13.87], [7.872, 6.982, 7.722], [10.147, 10.115, 5.62], [5.003, 0.852, 5.385], [3.766, 9.913, 12.104], [9.448, 6.513, 9.636], [0.218, 3.897, 7.64], [5.953, 1.435, 10.506], [9.212, 7.902, 11.996], [9.927, 5.966, 6.204], [1.153, 6.205, 8.203], [8.107, 3.63, 11.874], [7.592, 0.254, 5.394], [4.7, 7.076, 11.929], [3.555, 4.084, 8.148], [7.516, 1.073, 10.295], [7.474, 6.034, 11.002], [5.711, 1.674, 12.089], [2.316, 0.14, 11.925], [6.264, 4.364, 6.39], [8.97, 2.51, 12.667], [9.854, 10.242, 9.745], [8.245, 5.647, 13.515], [4.898, 4.13, 9.062], [9.686, 1.619, 11.497], [6.743, 2.852, 5.94], [3.355, 4.049, 6.523], [1.252, 9.9, 12.965], [0.94, 9.397, 7.773], [4.732, 4.597, 5.834], [8.635, 9.6, 5.922], [7.589, 8.361, 9.831], [4.637, 9.122, 20.665], [5.877, 7.9, 14.848], [10.572, 8.12, 14.493], [8.691, 4.077, 18.705], [0.426, 2.927, 15.543], [7.406, 0.376, 22.425], [2.108, 9.12, 20.459], [0.866, 2.122, 22.047], [7.406, 7.378, 22.436], [3.917, 1.791, 16.662], [7.406, 3.871, 22.431], [4.963, 3.876, 22.473], [4.836, 8.637, 13.088], [4.963, 7.37, 22.476], [4.642, 2.124, 20.66], [0.65, 6.211, 17.924], [0.715, 0.735, 15.408], [1.586, 3.274, 17.124], [3.364, 3.8, 18.894], [2.333, 3.676, 14.574], [6.111, 2.123, 22.054], [9.885, 9.122, 20.668], [7.983, 2.28, 18.226], [1.135, 5.823, 13.671], [9.903, 0.143, 17.026], [4.964, 0.375, 22.476], [7.357, 5.631, 20.476], [6.11, 9.122, 22.057], [9.374, 2.159, 16.718], [3.101, 7.428, 18.851], [1.549, 9.33, 15.022], [0.861, 5.623, 22.05], [2.604, 1.981, 18.289], [2.045, 9.228, 18.356], [10.043, 4.764, 15.868], [3.523, 7.372, 20.944], [6.106, 5.623, 22.057], [10.145, 3.069, 13.577], [1.074, 0.621, 18.252], [8.77, 7.374, 20.958], [6.428, 2.282, 17.074], [7.356, 9.124, 20.472], [9.287, 5.83, 17.747], [4.64, 5.625, 20.657], [10.218, 3.876, 22.478], [8.503, 6.883, 16.097], [2.159, 7.376, 22.423], [8.694, 0.474, 18.675], [9.886, 5.626, 20.664], [2.42, 5.563, 18.38], [7.119, 8.459, 16.279], [0.548, 8.982, 16.973], [3.526, 3.874, 20.942], [5.842, -0.274, 16.72], [3.524, 0.153, 18.821], [2.113, 2.125, 20.459], [8.484, 7.248, 18.778], [2.16, 3.87, 22.416], [4.203, 7.344, 16.02], [3.528, 0.373, 20.942], [8.774, 3.875, 20.956], [10.219, 0.374, 22.476], [9.889, 2.126, 20.664], [0.865, 9.12, 22.049], [8.538, 9.808, 15.77], [8.776, 0.374, 20.954], [2.159, 0.371, 22.413], [3.62, 5.636, 16.863], [9.788, 6.252, 14.57], [2.11, 5.629, 20.463], [10.217, 7.371, 22.48], [7.362, 2.128, 20.47], [9.303, 9.71, 13.351], [6.602, 6.763, 18.994], [5.115, 9.433, 18.396], [3.427, 3.793, 16.211], [3.25, 4.74, 12.365], [6.533, 9.884, 13.158], [5.727, 7.644, 17.475], [0.936, 7.196, 12.169], [3.766, 6.03, 14.457], [3.552, 2.348, 13.596], [7.84, 5.374, 9.085], [3.311, 8.536, 14.327], [1.342, 3.463, 11.559]]}, "run_times": ["melt and quench of 2 cells with the learned potential PET-MAD, 64 runs (157 atoms): 1,968 to 5,883 s each on 4 vCPUs (AMD EPYC, Intel Xeon).", "r²SCAN relaxation, 127 runs (157 atoms): 94 to 970 s each on 16 vCPUs (AMD EPYC, Intel Xeon).", "HSE06 single point, 4 runs (157 atoms): 369 to 795 s each on 16 vCPUs (AMD EPYC, Intel Xeon)."]}